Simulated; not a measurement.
{"molecule": "W(CO)(PH3)", "what": "How carbonyl(phosphine)tungsten ionises, takes up an electron and breaks into ions, in the gas", "formula": "CH3OPW", "ligands": {"CO": "carbonyl", "PH3": "phosphine"}, "about": "Each species is calculated as one molecule in vacuum, in its lowest form found. Molecules are chosen to fill series, and some have never been made.", "series": ["The ions of M(CO)(PH3), in the gas", "The ions of W(CO)L (L neutral), in the gas", "The ions of W(CO)ₙ(PH3), in the gas", "Ions by the loss of CO from M(CO)(PH3), in the gas", "Ions by the loss of CO from W(CO)L (L neutral), in the gas", "Ions by the loss of CO from W(CO)ₙ(PH3), in the gas", "Ions by the loss of PH3 from M(CO)(PH3), in the gas", "Ions by the loss of L from W(CO)L (L neutral), in the gas", "Ions by the loss of PH3 from W(CO)ₙ(PH3), in the gas"], "method": {"program": "PySCF 2.15.1, with density fitting. Our own code converges most of its orbitals, by direct minimisation, moves the atoms, and does some of its sums in a faster order.", "structures": "Relaxed in ωB97X-D3(BJ) and def2-TZVP (def2-SVP on C and H past 12 atoms), with core potentials beyond Kr, and with diffuse s and p functions for an anion. Differences of its forces gave the harmonic vibrations. Hirshfeld's charges and spins rest on spherical, spin-restricted Hartree–Fock atoms in their ground configurations, with fractional fillings.", "search": "A neutral's shapes, conformers and spins were searched with the learned potential OrbMol-v2, and then with DFT. Each ion was relaxed in its likely spins, first in def2-SVP, from the neutral's structure, from forms that the potential proposed and, with up to 8 atoms, from stretched and bent ones. It's the lowest form that any start reached, even if its bonds changed. Other isomers weren't searched for, and may lie lower.", "energies": "Differences of single points on those structures, with all electrons and scalar relativity (X2C), in x2c-TZVPPall with diffuse s, p and d functions (on H, x2c-TZVPall with a diffuse s). Each electronic state is the lowest found in ωB97X-D3(BJ), and the other methods start from it. Open shells are unrestricted, and so is a singlet where that was found to lower it. The main method is ωB97M-V, whose VV10 term is added after convergence, and B2GP-PLYP is a double hybrid. Each species has the spin that is lowest in ωB97M-V, unless all three other functionals put another lower. PBE0, and r²SCAN more so, tend to spread a hole or an extra electron too widely, which makes such ions too stable. An anion counts only if it holds its electron, in ωB97M-V and at its own structure, since the energy of one that doesn't depends on the basis.", "CCSD(T)": "On BHandHLYP's determinant of the same state, in x2c-QZVPPall with diffuse s to f functions (on H, x2c-TZVPPall with diffuse s and p). The empty orbitals are cut to the natural ones with fillings over about 10⁻⁴, and MP2 adds the rest. The valence is correlated, with the outer core of groups 1 to 12 and the filled d shell of groups 13 and 14. It isn't extrapolated to a complete basis.", "shared_terms": "Every method's value includes the same spin–orbit shift, from two-component X2C with Boettger's screening, in a split-valence basis, with 30% exact and 70% non-collinear Slater exchange, whose spin part is scaled where a transition metal's spin would otherwise change. In tests that scaling itself lowered a state by up to 0.14 eV (2% of an ionisation energy), and which states had it isn't recorded. The shift can also miss much of a degenerate level's lowering, which matters most in small radicals of heavy metals. Adiabatic values and thresholds are for 0 K, with the same unscaled zero-point energies. Vertical ones have none. An affinity is positive where the anion lies below the neutral.", "neutrals_whose_search_was_refined_in_PBE0-D3(BJ)_in_dft": ["CO", "PH3"]}, "checks_against_measurements": ["On 24 measured vertical ionisation energies of transition metals' compounds (d⁰ and d¹⁰ halides and oxides, metallocenes and two carbonyls), ωB97M-V is off by a mean of 0.22 eV (2.3%), which passes the limit of 5% that was set beforehand, as do its trends. It had no case like this one, so this counts as unchecked.", "On 23 measured adiabatic ionisation energies of transition metals' compounds (small oxides, carbonyls, Cp compounds and three monofluorides), ωB97M-V is off by a mean of 0.22 eV (2.9%), which passes the limit of 5% that was set beforehand, as do its trends. It had no case like this one, so this counts as unchecked.", "On 36 measured adiabatic electron affinities of transition metals' compounds (mostly oxides and carbonyls, with only two halides), ωB97M-V is off by a mean of 0.20 eV (9.8%), which passes the limit of 12% that was set beforehand, as do its trends. It had no case like this one, so this counts as unchecked.", "On 14 measured vertical detachment energies (two thirds of them of metal halides' closed-shell anions), ωB97M-V is off by a mean of 0.13 eV (2.7%), but that is too few to judge. It gave no value for 1 more. Its mean signed error is -2.0%, and its largest is 0.22 eV. Its differences between related molecules are 17% off, and 5 of the 5 that are clearly not zero have the right sign. The other methods' mean errors are PBE0-D3(BJ) 11.1% on 14, r²SCAN-D4 15.0% on 14, B2GP-PLYP-D3(BJ) 5.4% on 14, CCSD(T) 1.2% on 14.", "On 16 measured thresholds of dissociative ionisation (of halomethanes, three hydrides and three carbonyls), ωB97M-V is off by a mean of 0.25 eV (2.1%), which passes the limit of 3% that was set beforehand, as do its trends. It had no case like this one, so this counts as unchecked.", "Vertical affinities and the other thresholds have no check of their own."], "check_of_the_search": "120 of these molecules, of up to 25 atoms, were drawn at random and calculated again from other starts, with twice the search. Of 63 main-group ones, 59 kept their ionisation energies and adiabatic affinity within 0.05 eV (about 0.5% of an ionisation energy), and in 1 a value changed by over 0.2 eV or only one search found the ion. Of 57 with a transition metal, 54 kept their ionisation energies and adiabatic affinity within 0.05 eV (about 0.5% of an ionisation energy), and in none a value changed by over 0.2 eV or only one search found the ion.", "check_in_a_second_code": "Psi4 1.11 repeated ωB97M-V's single points for 56 small molecules drawn at random, from its own first guess and with no search for the electronic state. Of 99 adiabatic ionisation energies and affinities, 88 agree within 0.02 eV (about 0.2% of an ionisation energy, or 1% of an affinity), and 9 differ by over 0.1 eV. In 8 of those Psi4's total energies are the higher, as they would be if it stopped in a higher state. The median difference is 0.3 meV. ", "doubts": ["Some of these results are doubtful; see the notes after them."], "ionisation": {"vertical_ionisation_energy": {"eV": {"ωB97M-V": 6.58, "PBE0-D3(BJ)": 6.71, "r²SCAN-D4": 6.79, "B2GP-PLYP-D3(BJ)": 6.8, "CCSD(T)": 6.78}, "agreement": "They agree on its sign, and span 0.22 eV (3% of ωB97M-V's).", "of_which_eV": {"spin–orbit": 0.07}}, "adiabatic_ionisation_energy": {"eV": {"ωB97M-V": 6.07, "PBE0-D3(BJ)": 6.35, "r²SCAN-D4": 6.52, "B2GP-PLYP-D3(BJ)": 6.47, "CCSD(T)": 6.25}, "agreement": "They agree on its sign, and span 0.45 eV (7% of ωB97M-V's).", "of_which_eV": {"zero-point": -0.03, "spin–orbit": 0.14}}, "the_ion's_relaxation_from_the_neutral's_structure_in_ωB97M-V_eV": -0.55, "the_orbital_that_is_emptied_in_ωB97M-V": {"percent_on": {"W 5d": 66, "O 2p": 16, "C 2p": 11}, "rms_radius_Å": 1.7, "without_that_electron_it_is_a": "quartet"}}, "attachment": {"vertical_electron_affinity": {"eV": {"ωB97M-V": 1.07, "PBE0-D3(BJ)": 1.09, "B2GP-PLYP-D3(BJ)": 1.19, "CCSD(T)": 1.3}, "of_which_eV": {"spin–orbit": 0.0}}, "anion's_vertical_detachment_energy": {"eV": {"ωB97M-V": 1.2, "r²SCAN-D4": 1.26, "B2GP-PLYP-D3(BJ)": 1.32, "CCSD(T)": 1.42}, "of_which_eV": {"spin–orbit": 0.04}}, "the_extra_electron's_orbital_in_the_relaxed_anion_in_ωB97M-V": {"percent_on": {"W 6s": 55, "W 5d": 14, "beyond the free atoms' filled and partly filled shells": 21}, "rms_radius_Å": 2.3, "without_that_electron_it_is_a": "triplet"}}, "breaking": {"a_threshold_is": "The least energy that an electron has to bring, for two parts at rest in their lowest forms. An ion can appear later than that, since no barrier or rate of breaking is calculated, and attachment happens only at the molecule's resonances, which aren't calculated either. A negative threshold means that the step gives out energy. To break a bond into neutrals or an ion pair, an electron usually has to excite the molecule first, which can take several eV more than the energy given. Only the breaks that are listed were calculated, and another, such as one within a ligand or the loss of H2 or HX, may need less.", "breaks": [{"parts": [{"species": "W(PH3)", "name": "(phosphine)tungsten", "spins": {"W(PH3)": "quintet", "W(PH3)⁺": "sextet", "W(PH3)⁻": "quartet"}, "in_ωB97M-V_eV": {"adiabatic ionisation energy": 6.24, "adiabatic electron affinity, to W(PH3)⁻ (rearranged)": 2.15}, "notes": ["W(PH3)⁻ has 1 stretched or broken P–H bond (3.99 Å) and 2 new W–H contacts at a bonding distance (1.79, 2.20 Å).", "In the search's def2-SVP, the lowest form with the neutral's bonds is a sextet 1.8 eV higher, which may not be a minimum."]}, {"species": "CO", "name": "carbon monoxide", "spins": {"CO": "singlet", "CO⁺": "doublet"}, "in_ωB97M-V_eV": {"adiabatic ionisation energy": 14.21}, "notes": ["No form of CO⁻ was found that holds its electron and lies less than 1 eV above CO, in ωB97X-D3(BJ) and without zero-point energy."]}], "thresholds": [{"bond dissociation energy at 0 K": "W(CO)(PH3) → W(PH3) + CO", "eV": {"ωB97M-V": 1.34, "PBE0-D3(BJ)": 2.14, "r²SCAN-D4": 2.39, "B2GP-PLYP-D3(BJ)": 2.03, "CCSD(T)": 1.58}, "agreement": "They agree on its sign, and span 1.05 eV (78% of ωB97M-V's).", "of_which_eV": {"zero-point": -0.11, "spin–orbit": -0.17}}, {"dissociative ionisation": "e⁻ + W(CO)(PH3) → W(PH3)⁺ + CO + 2 e⁻", "eV": {"ωB97M-V": 7.58, "PBE0-D3(BJ)": 8.05, "r²SCAN-D4": 8.27, "B2GP-PLYP-D3(BJ)": 8.11, "CCSD(T)": 7.77}, "agreement": "They agree on its sign, and span 0.69 eV (9% of ωB97M-V's).", "of_which_eV": {"zero-point": -0.09, "spin–orbit": 0.17}}, {"dissociative ionisation": "e⁻ + W(CO)(PH3) → W(PH3) + CO⁺ + 2 e⁻", "eV": {"ωB97M-V": 15.55, "PBE0-D3(BJ)": 16.12, "r²SCAN-D4": 16.23, "B2GP-PLYP-D3(BJ)": 16.05, "CCSD(T)": 15.58}, "agreement": "They agree on its sign, and span 0.68 eV (4% of ωB97M-V's).", "of_which_eV": {"zero-point": -0.1, "spin–orbit": -0.17}}, {"dissociative attachment": "e⁻ + W(CO)(PH3) → W(PH3)⁻ (rearranged) + CO", "eV": {"ωB97M-V": -0.81, "PBE0-D3(BJ)": -0.03, "r²SCAN-D4": 0.13, "B2GP-PLYP-D3(BJ)": -0.07, "CCSD(T)": -0.56}, "of_which_eV": {"zero-point": -0.28, "spin–orbit": -0.06}}, {"ion pair": "e⁻ + W(CO)(PH3) → W(PH3)⁻ (rearranged) + CO⁺ + e⁻", "eV": {"ωB97M-V": 13.4, "PBE0-D3(BJ)": 13.95, "r²SCAN-D4": 13.96, "B2GP-PLYP-D3(BJ)": 13.96, "CCSD(T)": 13.44}, "agreement": "They agree on its sign, and span 0.56 eV (4% of ωB97M-V's).", "of_which_eV": {"zero-point": -0.28, "spin–orbit": -0.06}}]}, {"parts": [{"species": "W(CO)", "name": "carbonyltungsten", "spins": {"W(CO)": "quintet"}, "notes": ["Its ions weren't calculated here."]}, {"species": "PH3", "name": "phosphine", "spins": {"PH3": "singlet", "PH3⁺": "doublet"}, "in_ωB97M-V_eV": {"adiabatic ionisation energy": 9.85}, "notes": ["No form of PH3⁻ was found that holds its electron and lies less than 1 eV above PH3, in ωB97X-D3(BJ) and without zero-point energy."]}], "thresholds": [{"bond dissociation energy at 0 K": "W(CO)(PH3) → W(CO) + PH3", "eV": {"ωB97M-V": 1.34, "PBE0-D3(BJ)": 1.47, "r²SCAN-D4": 1.49, "B2GP-PLYP-D3(BJ)": 1.82, "CCSD(T)": 1.45}, "agreement": "They agree on its sign, and span 0.48 eV (36% of ωB97M-V's).", "of_which_eV": {"zero-point": -0.12, "spin–orbit": 0.02}}, {"dissociative ionisation": "e⁻ + W(CO)(PH3) → W(CO) + PH3⁺ + 2 e⁻", "eV": {"ωB97M-V": 11.18, "PBE0-D3(BJ)": 11.19, "r²SCAN-D4": 11.16, "B2GP-PLYP-D3(BJ)": 11.51, "CCSD(T)": 11.26}, "agreement": "They agree on its sign, and span 0.35 eV (3% of ωB97M-V's).", "of_which_eV": {"zero-point": -0.13, "spin–orbit": 0.02}}]}], "notes": ["Some or all of the channels that give an ion of W(CO) are missing here, and they may need much less than those given."]}, "structures": [{"species": "W(CO)(PH3)", "spin": "triplet", "⟨S²⟩_in_ωB97M-V": 2.03, "spins_relaxed": ["singlet", "triplet", "quintet"], "electronic_energies_of_other_low_spins_over_this_one_eV": {"quintet": {"ωB97M-V": 0.23, "PBE0-D3(BJ)": 0.2, "r²SCAN-D4": 0.2, "B2GP-PLYP-D3(BJ)": 0.56}, "singlet": {"ωB97M-V": 0.27, "PBE0-D3(BJ)": 0.31, "r²SCAN-D4": 0.2, "B2GP-PLYP-D3(BJ)": 0.26, "note": "This is a mixture of spins (⟨S²⟩ is 0.99 in ωB97M-V), so the pure singlet's gap may differ much. It's probably about twice as large."}}, "starts_relaxed": {"by the learned potential": 78, "by DFT": 17}, "in_ωB97X-D3(BJ)": {"parts": [{"part": "W", "count": 1, "Hirshfeld_charge_e": 0.17, "Hirshfeld_spin": 1.92}, {"part": "CO", "count": 1, "distances_Å": {"W–C": 1.873}, "Hirshfeld_charge_e": -0.31, "Hirshfeld_spin": -0.03}, {"part": "PH3", "count": 1, "distances_Å": {"W–P": 2.311}, "Hirshfeld_charge_e": 0.14, "Hirshfeld_spin": 0.11}], "angles_degrees": {"C–W–P": [77]}, "zero_point_energy_eV": 0.979, "harmonic_wavenumbers_cm⁻¹": "75 141 366 423 490 550 564 657 1082 1135 1138 1906 2407 2414 2440", "atoms_Å": "W 0.000 0.000 0.000; C 0.605 1.752 -0.270; O 0.917 2.863 -0.480; P -1.646 0.922 -1.335; H -1.932 0.354 -2.602; H -1.537 2.270 -1.745; H -2.989 0.963 -0.883"}}, {"species": "W(CO)(PH3)⁺", "spin": "sextet", "⟨S²⟩_in_ωB97M-V": 8.76, "spins_relaxed": ["doublet", "quartet", "sextet"], "electronic_energies_of_other_low_spins_over_this_one_eV": {"quartet": {"ωB97M-V": 0.22, "PBE0-D3(BJ)": 0.11, "r²SCAN-D4": 0.05, "B2GP-PLYP-D3(BJ)": 0.07}, "doublet": {"ωB97M-V": 0.8, "PBE0-D3(BJ)": 0.73, "r²SCAN-D4": 0.54, "B2GP-PLYP-D3(BJ)": 0.59, "note": "This is a mixture of spins (⟨S²⟩ is 1.65 in ωB97M-V), so the pure doublet's gap may differ much."}}, "starts_relaxed": {"by the learned potential": 60, "by DFT": 19}, "in_ωB97X-D3(BJ)": {"parts": [{"part": "W", "count": 1, "Hirshfeld_charge_e": 0.4, "Hirshfeld_spin": 4.51}, {"part": "CO", "count": 1, "distances_Å": {"W–C": 2.156}, "Hirshfeld_charge_e": 0.18}, {"part": "PH3", "count": 1, "distances_Å": {"W–P": 2.558}, "Hirshfeld_charge_e": 0.42, "Hirshfeld_spin": 0.16}], "angles_degrees": {"C–W–P": [180]}, "zero_point_energy_eV": 0.948, "harmonic_wavenumbers_cm⁻¹": "44 46 263 326 329 330 435 436 1000 1118 1119 2245 2524 2540 2540", "atoms_Å": "W 0.000 0.000 0.000; C 1.820 0.832 0.801; O 2.769 1.263 1.217; P -2.155 -0.994 -0.954; H -2.027 -2.193 -1.672; H -2.866 -0.196 -1.864; H -3.157 -1.325 -0.029"}}, {"species": "W(CO)(PH3)⁻", "spin": "doublet", "⟨S²⟩_in_ωB97M-V": 1.31, "spins_relaxed": ["doublet", "quartet", "sextet"], "electronic_energies_of_other_low_spins_over_this_one_eV": {"quartet": {"ωB97M-V": 0.21, "PBE0-D3(BJ)": 0.11, "r²SCAN-D4": 0.15, "B2GP-PLYP-D3(BJ)": 0.3}}, "starts_relaxed": {"by the learned potential": 60, "by DFT": 15}, "in_ωB97X-D3(BJ)": {"parts": [{"part": "W", "count": 1, "Hirshfeld_charge_e": -0.43, "Hirshfeld_spin": 0.85}, {"part": "CO", "count": 1, "distances_Å": {"W–C": 1.874}, "Hirshfeld_charge_e": -0.48, "Hirshfeld_spin": 0.03}, {"part": "PH3", "count": 1, "distances_Å": {"W–P": 2.297}, "Hirshfeld_charge_e": -0.09, "Hirshfeld_spin": 0.11}], "angles_degrees": {"C–W–P": [75]}, "zero_point_energy_eV": 0.955, "harmonic_wavenumbers_cm⁻¹": "121 152 375 431 478 558 578 675 1095 1122 1143 1784 2253 2284 2351", "atoms_Å": "W 0.000 0.000 0.000; C 0.498 1.806 -0.068; O 0.765 2.966 -0.143; P -1.703 1.031 -1.145; H -2.069 0.653 -2.479; H -1.683 2.430 -1.407; H -3.062 1.002 -0.689"}}], "notes_on_the_results": {"doubts": ["CCSD(T) is unsure, since its triples move it by 0.69 eV for e⁻ + W(CO)(PH3) → W(PH3)⁺ + CO + 2 e⁻.", "In ωB97M-V, W(CO)(PH3)⁻ is a mixture of spins (⟨S²⟩ is 1.31, against 0.75 for a pure doublet), and no energy is corrected for that.", "The methods disagree on the spin of W(PH3): the septet is lower in PBE0-D3(BJ) and r²SCAN-D4, by up to 0.36 eV. The relaxed W(PH3) is taken as the quintet in every method.", "The triplet of W(CO) lies too close to its quintet to be sure of its spin.", "In ωB97M-V, W(CO)(PH3)⁻ at the neutral's structure is a mixture of spins (⟨S²⟩ is 1.29, against 0.75 for a pure doublet), and no energy is corrected for that."]}, "run_times": ["search over shapes, conformers and spins, with the learned potential OrbMol-v2, 3 runs (3 to 7 atoms): 16 to 44 s each on 4 vCPUs (AMD EPYC).", "ωB97X-D3(BJ) relaxations of a neutral species, with its vibrations, and its single points in four functionals and with spin–orbit coupling, and its ions at that structure, its Hartree–Fock orbitals and its dipole in small fields, in PySCF, 4 runs (2 to 7 atoms): 21 to 2,925 s each on 4 vCPUs (AMD EPYC).", "CCSD(T) in a quadruple-zeta basis, in PySCF, 10 runs (3 to 7 atoms): 128 to 1,269 s each on 8 vCPUs (AMD EPYC, Intel Xeon).", "search over the ions' shapes, conformers and spins, with the learned potential OrbMol-v2, 3 runs (4 to 7 atoms): 14 to 52 s each on 4 vCPUs (AMD EPYC).", "ωB97X-D3(BJ) relaxations of a cation, with its vibrations, and its single points in four functionals and with spin–orbit coupling, in PySCF, 4 runs (2 to 7 atoms): 25 to 1,590 s each on 4 vCPUs (AMD EPYC).", "ωB97X-D3(BJ) relaxations of an anion, with its vibrations, and its single points in four functionals and with spin–orbit coupling, in PySCF, 2 runs (5 to 7 atoms): 636 to 1,615 s each on 4 vCPUs (AMD EPYC).", "CCSD(T) in a quadruple-zeta basis, in PySCF, 4 runs (2 to 4 atoms): 7 to 11 s each on 4 vCPUs (AMD EPYC).", "ωB97X-D3(BJ) relaxations of an anion, in PySCF, 2 runs (2 to 4 atoms): 14 to 18 s each on 4 vCPUs (AMD EPYC).", "ωB97X-D3(BJ) relaxations of a neutral species, with its vibrations, and its single points in four functionals and with spin–orbit coupling, in PySCF (3 atoms): 781 s on 4 vCPUs (AMD EPYC)."]}